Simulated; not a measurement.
{"step": "Ru(chd)(CO)3* → Ru(CO)3* + chd*", "covered_by": "H*, 26 in the cell, or 16.1 a nm²", "abbreviations": {"chd": "1,3-cyclohexadiene, C6H8"}, "face": "RuAl(100)", "about": "Part of a network of reactions for the thermal atomic layer deposition of RuAl on itself. The slab was cut from the crystal at rev-vdW-DF2's lattice (a = 2.993 Å), and is 8.8 Å thick, with its lowest 57% of atoms held and Al outermost. In rev-vdW-DF2 it had the lowest surface energy of 8 endings of 5 low-index faces that aren't polar, each in its smallest cell, at chemical potentials midway between those of the film's equilibria with its two neighbouring solids. In rev-vdW-DF2's tests of this slab with Cl, CO and an adatom, a finer k-mesh than the energies' moved an energy of adsorption by up to 0.02 eV (0.9%), a wider cell (where the site was the same) by 0.02 eV (0.9%), and more held layers by 0.02 eV (1.2%), where the percentages are of those energies' mean size.", "method": "Plane-wave PAW DFT in our DFT code. rev-vdW-DF2 made the structures and vibrations, from starts that learned potentials proposed, and r²SCAN+rVV10, optB88-vdW and RPBE are single points on those structures. optB88-vdW is close kin to rev-vdW-DF2, so their agreement shows little. RPBE has no dispersion, so it binds large fragments too weakly, to the slab and to each other. A star marks what is adsorbed. Energies are electronic, with no zero-point energy unless they say so. PET-MAD ran with D3 dispersion. The slab is Al72Ru54, with its lowest 72 atoms held, in a cell of 1.61 nm² by 30 Å, with a dipole correction. Its k-mesh is 2×2 shifted for structures and 3×3 for energies, which are extrapolated from a Gaussian smearing of 0.2 eV. Each energy had a search for lower electronic states. rev-vdW-DF2's also tested for a magnet, and the other methods have spin only where it found one. In a bond or a structure the slab's atoms are marked (s) and the layer's (l), and z is from the slab's highest atom under the layer alone. Atoms count as bonded within 1.22 times the sum of their covalent radii plus 0.1 Å, and hollows of different stacking aren't told apart. Wavenumbers are with the slab held still, so by the reduced mass the stretch of a bond to one of its atoms is too low, by up to about half where that atom is much the lighter. The layer is held still too, so the stretch of a heavy atom's bond to one of its light atoms can be several times too low. The layer's copies are spectators, and whatever the equation names is added to them. Every structure has that same count, which stay whole on the slab but are arranged anew, and its energy is taken against the layer alone, as its own search arranged it, which needn't be the lowest way. What is added can squeeze the spectators into the rest of a small cell, which can cost more than on a wide face at this coverage. Only a metal atom that is added, bare or in a complex, may bond to spectators, and not if one of its ligands is their like. Any other bond to one counts as another species, and so as another step. Whether such a layer would form, or last at a process's temperature, isn't tested here. Each reactant and product is at its lowest found, in a cell of its own with the whole layer. But Ru(chd)(CO)3* was sought by landing the free molecule, so a lower form may lie behind a barrier. A path may pass through such a form, and the values still count from the given one.", "the_layer_alone_in_rev-vdW-DF2": {"copies_by_their_bonds": {"H to 1 Ru": 15, "H to 1 Al": 11}}, "search": "The learned potential PET-MAD began 64 scans, tried tops in 144 further arrangements of the spectators, and refined the lowest. Another search began from a low pose of Ru(chd)(CO)3* that DFT had relaxed. DFT tried only the lowest few paths, and a lower one may exist. Moves between sites, of the spectators too, are taken to be faster than the step.", "known_errors": ["Against 15 barriers of small molecules on Ru, Rh, Ir and NiAl, derived from measurements (three are those of functionals that match molecular beams, one of them RPBE), the mean absolute error was 0.41 eV (46% of the mean size) in rev-vdW-DF2, 0.50 (55%) in r²SCAN+rVV10, 0.35 (39%) in optB88-vdW and 0.16 (18%) in RPBE. On average rev-vdW-DF2 put the 7 from the gas 0.56 eV (77%) too low, the 5 splittings on the surface 0.29 eV (31%) too low and the 3 recombinations 0.28 eV (22%) too high. In rev-vdW-DF2, 29 differences between them of over 0.2 eV (0.87 on average) were 58% off, and 86% had the right sign. So rev-vdW-DF2 missed our pass mark (0.2 eV and 25%, with differences under 50% off and 85% right in sign). RPBE met it. Trends between faces are barely tested. No measured case had a halogen, a precursor or a large ligand, or was on Mo or a silicide.", "In all 26 whole reactions that were checked against tabulated enthalpies (of metal halides, carbonyls and RuO₄), all four methods put the way from the gaseous precursor to the film too far uphill, by a mean 1.6 to 1.9 eV a molecule (47% to 57% of the mean size). Their spread doesn't show this error, and how it's shared among the steps is unknown.", "That check is of clean faces. Among spectators only two values were checked, water's binding among O on Ru and CO's barrier to burning among O on Rh (with 0.44 of a layer, against the measured 0.5), and the mean absolute error was 0.18 eV (20% of the mean size) in rev-vdW-DF2, 0.33 (37%) in r²SCAN+rVV10, 0.18 (21%) in optB88-vdW and 0.27 (30%) in RPBE. These are too few for a pass.", "A lower arrangement may exist. A fragment that is no step's reactant has seldom had such a start.", "Of 161 random states and tops on covered faces, a search twice as long from another seed found one lower by over 0.1 eV for 29 (18%), by 1.12 eV at most, and only a higher one for 25. It found one for 1 of the 2 that had none.", "In 14 random cases with no spin in the narrower cells, VASP's r²SCAN+rVV10 gave the saddles' heights over their two ends within 0.008 eV of this program's on average (1.0% of their mean size), and 0.04 eV at worst."], "outcome": "The top is a saddle that was converged on DFT's forces, with a negative curvature along its mode. DFT relaxations from its two sides gave the structures before and after it. Those could stop at 0.05 eV/Å, so either may be a shelf and no true minimum. It's the highest point of a path of several stages, not all of which DFT followed.", "top_above_the_reactants_eV": {"covered": {"r²SCAN+rVV10": 0.71, "optB88-vdW": 0.58, "RPBE": 0.98}}, "top_above_the_free_molecule_eV": {"covered": {"r²SCAN+rVV10": -2.06, "optB88-vdW": -1.91, "RPBE": 0.63, "signs": "differ, but only by RPBE's"}}, "entrance": "PET-MAD pressed the molecule through the layer onto the slab and lifted it off in several ways, and DFT relaxed only the highest point of the lowest one or two, with the height of its centre held and springs that keep its bonds from stretching far, which can raise it. A point whose layer then moved by over 0.8 Å is passed over, so the easiest way in may be lower. It lay 2.9 Å from the slab, and at -0.36 eV against the free molecule in rev-vdW-DF2. So no clear barrier over the gas was seen, but the potential may hide one further in.", "rates": {"about": "By transition-state theory, at kT/h over the highest in free energy of the top and the two sides, with no tunnelling, diffusion or count of equivalent paths. Where two fragments meet, a constant is per site, and is to be multiplied by both coverages. The adsorbate's atoms vibrate harmonically on a rigid slab, with imaginary modes and those under 50 cm⁻¹ raised to that, which understates the entropy of what is loosely bound. They leave out the layer's own vibrations and the entropy of its arrangements. The products apart have no energy here, so no rise to them is counted.", "°C": [200, 300, 400], "forward": {"rev-vdW-DF2_zero_point_change_to_the_top_eV": -0.09, "rev-vdW-DF2_prefactor_over_the_top_at_300_°C_per_s": "2.5e+12", "log10_rate_constant_per_s": {"rev-vdW-DF2": [6.4, 7.5, 8.3], "r²SCAN+rVV10": [5.7, 6.9, 7.8], "optB88-vdW": [7.1, 8.1, 8.8], "RPBE": [2.8, 4.5, 5.8], "range": [4.3, 3.6, 3.0], "range_without_RPBE": [1.4, 1.2, 1.0]}}, "from_the_gas": {"about": "Of an ideal gas that is trapped at every collision, and then either leaves or takes this step, on 15 sites a nm². It assumes a free way to where the path begins, which may be a ready hole in the layer, so the real chance may be orders of magnitude lower.", "collisions_per_site_and_s_at_10_Pa": [5000.0, 4500.0, 4200.0], "log10_chance_per_collision_if_the_way_in_is_free": {"rev-vdW-DF2": [0.0, 0.0, 0.0], "r²SCAN+rVV10": [0.0, 0.0, 0.0], "optB88-vdW": [0.0, 0.0, 0.0], "RPBE": [-13.9, -12.8, -11.9], "range": [13.9, 12.8, 11.9], "range_without_RPBE": [0.0, 0.0, 0.0]}}}, "in_rev-vdW-DF2": {"apart": {"Ru(chd)(CO)3*": "Ru to 1 Al; C to 1 Al; O to 1 Al (×2)"}, "along_the_path": {"before": {"eV_against_the_top_on_the_structures_mesh": -0.24, "parting_Ru1–C14_Å": 2.28, "bonded": "Ru to 1 Al; C to 1 Al; O to 1 Al (×3)"}, "top": {"eV_against_the_top_on_the_structures_mesh": 0.0, "parting_Ru1–C14_Å": 2.86, "bonded": "Ru to 1 Al; C to 1 Al; O to 1 Al (×3)"}, "after": {"eV_against_the_top_on_the_structures_mesh": -0.29, "parting_Ru1–C14_Å": 3.85, "bonded": "Ru to 1 Al; O to 1 Al (×3)"}}, "at_the_top": {"bonds_to_the_slab_Å": {"Ru1–Al(s)": [2.62], "C2–Al(s)": [2.37], "O17–Al(s)": [1.95], "O19–Al(s)": [1.94], "O21–Al(s)": [1.93]}, "own_bonds_Å": {"C2–C4": 1.49, "C4–C6": 1.36, "C6–C8": 1.5, "C8–C11": 1.53, "C2–C14": 1.41, "C11–C14": 1.49, "Ru1–C16": 1.84, "C16–O17": 1.21, "Ru1–C18": 1.87, "C18–O19": 1.22, "Ru1–C20": 1.88, "C20–O21": 1.21}, "bader_charge_e": -1.99, "bader_charges_e": {"Ru1": 0.25, "C2": -0.32, "C4": -0.21, "C6": -0.02, "C8": 0.05, "C11": 0.04, "C14": -0.06, "C16": 0.74, "O17": -1.3, "C18": 0.59, "O19": -1.31, "C20": 0.61, "O21": -1.31}, "work_function_eV": {"the_layer_alone": 5.49, "with_it": 4.69}, "wavenumbers_cm-1": "127i 68 84 89 103 119 122 127 132 155 177 182 262 263 280 295 333 336 354 403 452 459 477 512 518 524 536 550 593 665 699 747 844 860 879 923 935 965 999 1038 1094 1106 1132 1205 1266 1279 1334 1342 1377 1383 1409 1557 1599 1614 1645 2775 2871 2949 2955 2978 2981 3019 3103", "to_the_nearest_spectators_Å": ["H5–H(l) 2.09", "C6–H(l) 2.47", "C20–H(l) 2.49"], "structure_Å": "Ru1 0.00 0.00 2.59; C2 -2.91 2.24 2.16; H3 -3.50 1.32 1.99; C4 -3.69 3.50 2.21; H5 -4.78 3.40 2.09; C6 -3.13 4.64 2.70; H7 -3.72 5.54 2.86; C8 -1.68 4.59 3.07; H9 -1.37 5.48 3.63; H10 -1.08 4.60 2.14; C11 -1.35 3.29 3.82; H12 -1.83 3.30 4.82; H13 -0.27 3.21 4.02; C14 -1.89 2.09 3.12; H15 -1.79 1.13 3.65; C16 1.29 -1.30 2.42; O17 2.01 -2.01 1.76; C18 1.03 1.50 2.17; O19 1.81 2.30 1.69; C20 -1.46 -1.10 2.18; O21 -2.23 -1.90 1.68; Al(s) -0.11 0.18 -0.01; Al(s) -2.18 2.33 -0.09; Al(s) 2.03 -2.03 -0.19; Al(s) 1.96 2.26 -0.24; Al(s) -2.24 -2.04 -0.24; H(l) -6.37 2.16 1.53; H(l) -2.20 6.56 1.47; H(l) -2.33 0.18 0.23"}}, "notes": ["Ru(chd)(CO)3* is bound differently on the clean face (Ru to 1 Al; C to 1 Al; O to 1 Al (×2)), so the two faces' values are of unlike states.", "The clean face's top is no saddle."], "run_times": ["a search for a fragment's layers with the learned potential PET-MAD (164 atoms): 2,407 s on 16 vCPUs (Intel Xeon).", "anneals by molecular dynamics, and relaxations with a learned potential, and not DFT (152 atoms): 103 s on one shared H100.", "relaxations with a learned potential, and not DFT (152 atoms): 1 s on one shared H100.", "rev-vdW-DF2 relaxation of a slab in our DFT code, 4 runs (152 atoms): 57 to 400 s each on 16 vCPUs (AMD EPYC, Intel Xeon).", "rev-vdW-DF2 single point on a slab in our DFT code, with a search for lower electronic states, 4 runs (152 to 173 atoms): 43 to 1,174 s each on 16 vCPUs (AMD EPYC, Intel Xeon).", "a search for a fragment's poses with the learned potential PET-MAD (147 atoms): 1,534 s on 16 vCPUs (AMD EPYC).", "a search for a step's saddles with the learned potential PET-MAD, 3 runs (147 to 173 atoms): 3,883 to 9,596 s each on 16 vCPUs (AMD EPYC, Intel Xeon).", "a search for a fragment's poses among spectators with the learned potential PET-MAD (173 atoms): 1,225 s on 16 vCPUs (AMD EPYC).", "rev-vdW-DF2 search for a saddle and its ends in our DFT code, with the learned potential PET-MAD choosing the steps, 3 runs (173 atoms): 3,056 to 5,605 s each on 16 vCPUs (AMD EPYC, Intel Xeon).", "r²SCAN+rVV10 single point on a slab in our DFT code, with a search for lower electronic states, 2 runs (152 to 173 atoms): 255 to 619 s each on 16 vCPUs (AMD EPYC, Intel Xeon).", "optB88-vdW single point on a slab in our DFT code, with a search for lower electronic states, 2 runs (152 to 173 atoms): 88 to 168 s each on 16 vCPUs (AMD EPYC, Intel Xeon).", "RPBE single point on a slab in our DFT code, with a search for lower electronic states, 2 runs (152 to 173 atoms): 70 to 95 s each on 16 vCPUs (AMD EPYC, Intel Xeon).", "rev-vdW-DF2 relaxation of a held top in our DFT code, with the learned potential PET-MAD choosing the steps, 2 runs (173 atoms): 231 to 267 s each on 16 vCPUs (Intel Xeon).", "rev-vdW-DF2 force constants of an adsorbate by finite differences in our DFT code, 4 runs (173 atoms): 1,043 to 1,401 s each on 16 vCPUs (AMD EPYC, Intel Xeon)."]}